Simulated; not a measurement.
{"material": "amorphous SiO₂/largely crystalline HfO₂ with an oxide layer of 75% Zr and 25% Ge", "family": "dipole layers between amorphous silica and largely crystalline hafnia", "design": {"dopant": "Zr", "codopant": "Ge", "share": 25}, "added_cations_1e14_per_cm2": {"Ge": 1.81, "Zr": 5.44}, "method": "Learned potentials made this structure. NEP89 quenched the two films, and PET-MAD relaxed them, and then, with every mass set to 25 u, melted the middle of the stack at 5000 K, held it at 3200 K for 4.5 ps, cooled it to 1400 K in 9 ps and then to 100 K, and relaxed it. r²SCAN at 500 eV (PAW, Γ point, dipole correction) then relaxed it for up to 12 steps, towards 0.12 eV/Å. Atoms tagged 0 stayed where the potentials put them, and those tagged 2 moved as one body. The undoped stacks' and crystalline oxides' values were calculated beforehand in the DFT code, with the same PAW files. A threshold shift is the vacuum step of a blank, which is the same stack with a layer of HfO₂, less this stack's.", "check_against_measurements": "This method missed its check: for six elements, differences between mean shifts were 0.32 V off, where 0.25 was allowed and predicting no change gives 0.44. That supports a large change's direction, and not its size. The other quantities are unchecked. No measured shift was compared for Ge. No measured shift was compared for Zr.", "limits": "There is no silicon channel, gate metal or fixed charge, and the layer was put at the interface by hand. The potentials have no explicit long-range electrostatics. PET-MAD's energies favour large dipoles more than r²SCAN's do, so it probably exaggerates differences between layers. The slab's free faces can set its gap. The melt's height is fixed by an assumed volume for each oxide, which the added thickness mostly repeats.", "note": "This is one small glass. Its step scatters from glass to glass by 0.6 to 1.2 V, depending on the layer, so only the mean of many is a prediction. A state's shares are as the DFT code divides it among the atoms, and another division would give other shares.", "zero_of_the_shifts": "The blank only adds HfO₂ to HfO₂, which should shift nothing, yet its vacuum step lies 0.26 ± 0.05 V from that of the stack with no layer, for an unknown cause. So the zero of these shifts is unsure by about that much, and those from the blank were mostly more negative than the measured ones. This layer's mean shift is negative from the blank and positive from the stack with no layer, so the calculation doesn't show which way it moves a threshold.", "threshold_shift_of_all_cells_V": {"mean": -0.097, "standard_error": 0.07, "cells": 127, "mean_from_the_stack_with_no_layer": 0.168}, "r2SCAN": {"vacuum_step_hafnia_less_silica_eV": -1.125, "slab_gap_eV": 3.765, "highest_filled_state_shares": {"Si": 0.0, "O": 0.95, "Hf": 0.05, "Zr": 0.0, "Ge": 0.0}, "lowest_empty_state_shares": {"Si": 0.0, "O": 0.36, "Hf": 0.27, "Zr": 0.35, "Ge": 0.02}, "threshold_shift_V": -0.897, "largest_force_left_eV_per_angstrom": 0.108, "dopants": {"Ge": {"effective_coordination_number": 3.97, "oxygen_bond_angstrom": 1.747, "share_of_its_oxygens_on_Si": 0.25, "share_of_its_oxygens_on_Hf": 0.38}, "Zr": {"effective_coordination_number": 4.87, "oxygen_bond_angstrom": 2.051, "share_of_its_oxygens_on_Si": 0.25, "share_of_its_oxygens_on_Hf": 0.54}}, "Si_O_Si_bridges": 44, "oxygens_on_one_Si": 8, "O_O_bonds": 0}, "structure_from_the_learned_potentials": {"cell_angstrom": [10.5, 10.5, 29.0], "elements": "Si O O Si O O Si O O O O O O O O O O O Si Si O Si O O O O Si Si O O Si O O Si Si O Si O Si Si O O O O Si Si O O O O O O O Si Si O O O Si Si Si O O Si O O O Si O O O Si O Hf Hf O Hf O O O Hf O O Hf O O O O O O Hf Hf Hf O O O O Hf O Hf Hf O O Hf Hf O O Hf O Hf Hf O Hf O Hf O Hf O O O O O Hf O O Hf O O O Hf O O O O O O O O O O O Hf O Hf O O O O O O O O O O O Zr Zr O O Zr O Zr Ge Zr Zr Ge O O", "tags": "110110010111001001101111011001000100010100000111100100100011011010001010111222122112212221121211222211121221122221121111221122121121211221221112111111111111111111111111", "positions_angstrom": [[2.698, 9.709, 10.882], [3.284, 6.661, 9.72], [6.627, 9.704, 5.316], [9.255, 2.294, 11.651], [2.182, 4.917, 15.136], [6.718, 4.893, 7.51], [4.509, 2.993, 8.223], [5.882, 2.938, 9.091], [7.6, 8.615, 7.608], [2.019, 2.501, 13.335], [4.015, 5.77, 12.016], [6.883, 9.888, 10.24], [5.556, 5.339, 5.172], [1.045, 4.351, 5.833], [3.932, 9.865, 9.826], [8.348, 3.036, 8.173], [1.243, 9.675, 5.447], [7.558, 4.75, 10.051], [0.224, 6.128, 10.823], [0.204, 8.68, 6.223], [2.89, 8.312, 11.642], [7.045, 0.186, 11.67], [9.238, 3.652, 12.55], [0.442, 7.346, 9.814], [4.457, 6.346, 7.292], [7.348, 7.34, 9.936], [2.931, 6.727, 11.308], [7.862, 9.688, 6.392], [9.864, 2.401, 6.136], [0.407, 4.816, 9.953], [4.021, 10.445, 8.332], [7.293, 3.114, 5.725], [2.915, 6.08, 5.199], [0.613, 3.254, 9.729], [3.371, 5.82, 8.355], [4.822, 3.277, 6.643], [7.117, 3.914, 8.753], [9.191, 9.283, 9.753], [1.555, 5.878, 6.089], [7.724, 6.101, 10.924], [3.652, 4.265, 8.772], [3.831, 10.454, 5.212], [1.917, 5.953, 7.67], [3.85, 1.557, 8.422], [6.113, 4.17, 6.171], [1.557, 1.674, 12.028], [9.25, 6.27, 11.462], [4.514, 9.93, 15.594], [7.945, 10.054, 12.986], [1.891, 1.73, 6.065], [5.171, 9.845, 7.351], [1.743, 2.59, 10.694], [8.015, 0.734, 6.881], [0.844, 2.901, 6.569], [8.483, 0.383, 14.357], [9.223, 9.119, 5.715], [2.683, 10.059, 7.497], [0.941, 3.118, 8.183], [0.197, 8.858, 9.397], [7.71, 8.793, 9.303], [2.395, 0.167, 6.01], [7.308, 10.398, 15.411], [9.952, 10.398, 14.765], [8.362, 2.306, 6.702], [1.28, 9.807, 10.094], [4.749, 7.971, 5.293], [0.517, 7.113, 5.831], [4.431, 6.442, 5.678], [7.028, 7.785, 14.703], [0.293, 8.938, 7.83], [9.735, 2.55, 10.144], [5.069, 9.499, 5.752], [2.54, 0.161, 20.246], [7.097, 4.758, 17.819], [7.539, 10.359, 17.493], [3.807, 9.019, 22.008], [4.924, 7.271, 22.297], [6.289, 0.268, 23.769], [0.458, 9.073, 18.394], [3.805, 5.524, 22.009], [4.922, 0.27, 22.294], [8.958, 8.615, 16.742], [5.196, 5.244, 14.496], [7.588, 9.013, 23.398], [3.807, 2.022, 22.007], [10.379, 7.153, 20.222], [9.057, 5.517, 22.009], [6.333, 2.014, 21.811], [8.732, 0.264, 23.82], [7.8, 6.561, 17.919], [9.368, 7.801, 18.644], [2.339, 9.018, 23.402], [0.952, 5.398, 19.582], [3.483, 3.772, 23.821], [7.622, 0.882, 19.287], [5.155, 3.852, 20.158], [8.732, 3.762, 23.818], [4.922, 3.772, 22.295], [8.737, 7.266, 23.826], [7.584, 2.013, 23.395], [3.883, 1.096, 17.039], [7.872, 8.941, 19.222], [2.477, 6.97, 19.807], [2.336, 2.02, 23.397], [5.983, 8.885, 19.759], [1.04, 3.77, 23.771], [9.059, 9.013, 22.008], [1.828, 8.936, 19.832], [4.908, 7.911, 13.315], [10.176, 7.265, 22.3], [10.172, 3.765, 22.295], [1.088, 9.009, 21.818], [7.587, 5.514, 23.398], [9.332, 0.739, 17.363], [9.49, 1.904, 19.147], [3.488, 7.272, 23.828], [2.056, 2.044, 19.907], [6.84, 5.991, 12.278], [5.21, 0.167, 20.182], [5.842, 8.814, 17.674], [6.335, 9.012, 21.814], [6.295, 7.266, 23.771], [5.917, 1.998, 19.528], [2.504, 4.113, 20.06], [6.29, 3.768, 23.769], [2.336, 5.52, 23.401], [0.9, 2.094, 18.364], [1.083, 2.014, 21.813], [3.833, 7.112, 16.261], [8.255, 6.924, 15.834], [6.334, 5.515, 21.813], [10.274, 0.511, 20.244], [1.085, 5.514, 21.815], [10.271, 3.768, 20.095], [3.222, 9.58, 17.92], [3.483, 0.271, 23.819], [9.056, 2.013, 22.005], [1.178, 8.215, 15.901], [1.045, 7.265, 23.776], [1.041, 0.27, 23.77], [5.148, 5.029, 17.79], [3.942, 5.423, 19.481], [5.063, 7.168, 20.086], [10.173, 0.264, 22.296], [5.891, 1.203, 17.482], [7.794, 1.604, 11.48], [8.293, 1.983, 14.356], [5.636, 0.134, 12.456], [3.725, 2.912, 16.083], [2.452, 5.362, 17.792], [3.835, 1.986, 18.789], [1.966, 0.88, 16.07], [9.834, 6.001, 15.028], [1.482, 6.174, 11.838], [7.681, 3.272, 18.883], [3.991, 5.05, 16.042], [0.43, 10.017, 16.449], [10.408, 6.112, 17.853], [2.558, 0.404, 11.958], [5.877, 9.412, 14.068], [10.458, 1.322, 12.242], [8.968, 3.849, 14.52], [5.304, 6.248, 13.079], [1.084, 6.304, 16.197], [1.811, 2.78, 15.212], [4.258, 8.664, 16.836], [7.635, 4.779, 15.918], [10.453, 3.296, 15.597]]}, "structure_after_r2SCAN": {"cell_angstrom": [10.5, 10.5, 29.0], "elements": "Si O O Si O O Si O O O O O O O O O O O Si Si O Si O O O O Si Si O O Si O O Si Si O Si O Si Si O O O O Si Si O O O O O O O Si Si O O O Si Si Si O O Si O O O Si O O O Si O Hf Hf O Hf O O O Hf O O Hf O O O O O O Hf Hf Hf O O O O Hf O Hf Hf O O Hf Hf O O Hf O Hf Hf O Hf O Hf O Hf O O O O O Hf O O Hf O O O Hf O O O O O O O O O O O Hf O Hf O O O O O O O O O O O Zr Zr O O Zr O Zr Ge Zr Zr Ge O O", "tags": "110110010111001001101111011001000100010100000111100100100011011010001010111222122112212221121211222211121221122221121111221122121121211221221112111111111111111111111111", "positions_angstrom": [[2.823, 9.528, 10.91], [3.295, 6.642, 9.732], [6.627, 9.704, 5.316], [9.296, 2.038, 11.61], [2.547, 4.347, 15.146], [6.718, 4.893, 7.51], [4.509, 2.993, 8.223], [5.877, 2.946, 9.09], [7.6, 8.615, 7.608], [1.877, 2.194, 13.41], [3.97, 5.579, 12.038], [6.911, 9.751, 10.232], [5.556, 5.339, 5.172], [1.045, 4.351, 5.833], [3.976, 9.823, 9.804], [8.348, 3.036, 8.173], [1.243, 9.675, 5.447], [7.618, 4.67, 10.062], [0.211, 6.029, 10.821], [0.204, 8.68, 6.223], [3.24, 8.211, 11.729], [7.16, -0.078, 11.707], [9.365, 3.368, 12.546], [0.227, 7.081, 9.608], [4.457, 6.346, 7.292], [7.452, 7.235, 9.866], [3.006, 6.66, 11.336], [7.862, 9.688, 6.392], [9.864, 2.401, 6.136], [0.473, 4.616, 10.163], [4.021, 10.445, 8.332], [7.293, 3.114, 5.725], [2.915, 6.08, 5.199], [0.627, 3.093, 9.748], [3.371, 5.82, 8.355], [4.822, 3.277, 6.643], [7.117, 3.914, 8.753], [9.239, 9.208, 9.77], [1.555, 5.878, 6.089], [7.761, 6.032, 10.911], [3.652, 4.265, 8.772], [3.831, 10.454, 5.212], [1.917, 5.953, 7.67], [3.85, 1.557, 8.422], [6.113, 4.17, 6.171], [1.554, 1.438, 12.018], [9.262, 6.151, 11.529], [4.88, 9.409, 15.661], [8.192, 9.713, 12.874], [1.891, 1.73, 6.065], [5.171, 9.845, 7.351], [1.748, 2.368, 10.69], [8.015, 0.734, 6.881], [0.844, 2.901, 6.569], [8.832, -0.096, 14.273], [9.223, 9.119, 5.715], [2.683, 10.059, 7.497], [0.941, 3.118, 8.183], [0.202, 8.659, 9.379], [7.765, 8.713, 9.284], [2.395, 0.167, 6.01], [7.676, 9.92, 15.354], [10.285, 9.836, 14.644], [8.362, 2.306, 6.702], [1.377, 9.386, 10.185], [4.749, 7.971, 5.293], [0.517, 7.113, 5.831], [4.431, 6.442, 5.678], [7.403, 7.335, 14.576], [0.293, 8.938, 7.83], [9.744, 2.344, 10.094], [5.069, 9.499, 5.752], [2.941, -0.428, 20.244], [7.522, 4.194, 17.735], [7.935, 9.802, 17.439], [4.221, 8.407, 21.962], [5.338, 6.659, 22.251], [6.703, -0.344, 23.724], [0.872, 8.496, 18.322], [4.219, 4.913, 21.963], [5.336, -0.342, 22.249], [9.341, 8.068, 16.667], [5.394, 4.739, 14.381], [8.002, 8.402, 23.352], [4.221, 1.41, 21.961], [10.741, 6.536, 20.174], [9.471, 4.905, 21.963], [6.747, 1.402, 21.765], [9.146, -0.348, 23.774], [8.251, 5.987, 17.82], [9.804, 7.227, 18.584], [2.753, 8.406, 23.356], [1.373, 4.798, 19.548], [3.897, 3.16, 23.775], [8.05, 0.308, 19.218], [5.577, 3.242, 20.11], [9.146, 3.15, 23.773], [5.336, 3.161, 22.249], [9.151, 6.654, 23.78], [7.998, 1.401, 23.35], [4.256, 0.526, 17.014], [8.288, 8.345, 19.163], [2.869, 6.366, 19.771], [2.75, 1.408, 23.351], [6.41, 8.277, 19.717], [1.454, 3.158, 23.725], [9.473, 8.402, 21.962], [2.262, 8.359, 19.757], [4.95, 7.499, 13.67], [10.59, 6.654, 22.254], [10.586, 3.153, 22.25], [1.502, 8.397, 21.772], [8.001, 4.903, 23.352], [9.739, 0.16, 17.279], [9.921, 1.32, 19.056], [3.902, 6.66, 23.782], [2.462, 1.455, 19.876], [6.76, 5.977, 12.153], [5.646, -0.44, 20.131], [6.262, 8.212, 17.614], [6.749, 8.4, 21.768], [6.709, 6.654, 23.725], [6.324, 1.398, 19.474], [2.92, 3.512, 20.05], [6.704, 3.157, 23.723], [2.75, 4.909, 23.355], [1.362, 1.513, 18.28], [1.497, 1.402, 21.767], [4.193, 6.515, 16.326], [8.58, 6.44, 15.734], [6.748, 4.904, 21.767], [10.693, -0.055, 20.176], [1.499, 4.902, 21.769], [10.7, 3.148, 20.04], [3.628, 8.961, 17.968], [3.897, -0.34, 23.774], [9.47, 1.401, 21.959], [1.564, 7.645, 15.814], [1.459, 6.653, 23.73], [1.455, -0.342, 23.724], [5.584, 4.44, 17.746], [4.362, 4.817, 19.444], [5.482, 6.562, 20.038], [10.587, -0.348, 22.25], [6.272, 0.626, 17.446], [7.812, 1.39, 11.541], [8.736, 1.511, 14.354], [5.809, -0.267, 12.568], [4.057, 2.323, 16.066], [2.9, 4.699, 17.786], [4.24, 1.38, 18.778], [2.32, 0.283, 16.014], [10.18, 5.508, 14.989], [1.476, 6.324, 11.785], [8.127, 2.69, 18.746], [4.358, 4.443, 16.05], [0.779, 9.42, 16.333], [10.863, 5.541, 17.818], [2.622, 0.234, 11.954], [6.178, 8.941, 14.09], [10.475, 0.994, 12.117], [9.348, 3.39, 14.542], [5.307, 5.911, 13.11], [1.452, 5.736, 16.135], [2.057, 2.235, 15.331], [4.646, 8.074, 16.844], [7.934, 4.278, 15.797], [10.773, 2.894, 15.794]]}, "run_times": ["melt and quench of 2 cells with the learned potential PET-MAD, 64 runs (168 atoms): 2,061 to 4,903 s each on 4 vCPUs (AMD EPYC, Intel Xeon).", "r²SCAN relaxation, 128 runs (168 atoms): 101 to 600 s each on 16 vCPUs (AMD EPYC, Intel Xeon).", "HSE06 single point, 4 runs (168 atoms): 434 to 776 s each on 16 vCPUs (AMD EPYC, Intel Xeon)."]}